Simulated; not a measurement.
{"formula": "SrC2O4·H2O", "space_group": "P-1", "property": "electronic permittivity and Born charges", "method": {"name": "HSE06 perturbation theory, with the ions held, on the structure from r²SCAN", "program": "dft", "known_error": "In our tests of HSE06 on 19 crystals without moments, the electronic permittivity was typically 2% from the measured one, and at worst 35% too low, but no tested crystal was molecular or hydrogen-bonded."}, "notes": ["The indices and the reflectance, at normal incidence, hold well below the gap and above the vibrations, and the polarisability is by Clausius and Mossotti's relation. A single permittivity is a mean over directions, and the single index and the reflectance follow from the mean electronic permittivity. The principal indices are listed lowest first, and the birefringence is their spread.", "Tensors have x along a and y in the plane of a and b, and a Born tensor is that of the atom at its site's listed position, with a row for each direction of the field. An element's sites are numbered in the structure's order.", "The remaining notes are on the crystal's structure and ground state.", "The gap in r²SCAN is typically 20 to 30% too narrow, by our tests."], "caution": "Some of these results are doubtful; see the notes after them.", "structure": {"cell": {"a": 6.501, "b": 6.518, "c": 6.522, "alpha": 77.93, "beta": 70.53, "gamma": 71.35}, "sites": [["Sr", "2i", 0.192, 0.1885, 0.4804], ["H", "2i", 0.283, 0.3131, 0.9918], ["H", "2i", 0.3262, 0.513, 0.0543], ["C", "2i", 0.0647, 0.0637, 0.0331], ["C", "2i", 0.3954, 0.6032, 0.5032], ["O", "2i", 0.0716, 0.0261, 0.2275], ["O", "2i", 0.1515, 0.1946, 0.8856], ["O", "2i", 0.2151, 0.572, 0.502], ["O", "2i", 0.3538, 0.357, 0.0824], ["O", "2i", 0.425, 0.7826, 0.5094]], "relaxed_in": "r²SCAN", "starting_structure": "a calculated one from the Materials Cloud three-dimensional crystals database, as copied in the data set Massive Atomic Diversity"}, "values": {"electronic_permittivity": 2.31, "refractive_index": 1.52, "principal_refractive_indices": [1.443, 1.518, 1.599], "birefringence": 0.156, "reflectance_below_the_gap": 0.043, "electronic_polarisability_Å3_per_formula_unit": 8.92, "electronic_permittivity_tensor": [[2.39, 0.21, 0.04], [0.21, 2.28, -0.07], [0.04, -0.07, 2.27]], "born_charges_e": [{"site": "Sr", "mean": 2.58, "tensor": [[2.62, 0.24, 0.05], [0.24, 2.45, -0.16], [0.09, -0.01, 2.66]]}, {"site": "H1", "mean": 0.64, "tensor": [[0.94, 0.43, 0.29], [0.49, 0.57, 0.26], [0.15, 0.14, 0.4]]}, {"site": "H2", "mean": 0.39, "tensor": [[0.46, 0.07, -0.05], [0.06, 0.33, 0.05], [-0.08, 0, 0.37]]}, {"site": "C1", "mean": 1.53, "tensor": [[0.96, 0.48, 0.01], [0.46, 0.95, -0.65], [0.09, -0.71, 2.67]]}, {"site": "C2", "mean": 1.6, "tensor": [[2.47, 0.82, 0.04], [0.82, 1.91, 0.05], [0, 0.02, 0.43]]}, {"site": "O1", "mean": -1.41, "tensor": [[-1.03, -0.26, -0.23], [-0.16, -0.82, 0.27], [-0.6, 0.04, -2.38]]}, {"site": "O2", "mean": -1.4, "tensor": [[-1.2, -0.56, 0.04], [-0.63, -1.14, 0.37], [0.28, 0.57, -1.85]]}, {"site": "O3", "mean": -1.46, "tensor": [[-2.51, -0.08, -0.01], [-0.46, -1.22, -0.03], [-0.01, 0, -0.64]]}, {"site": "O4", "mean": -1.01, "tensor": [[-1.18, -0.33, -0.1], [-0.4, -0.82, -0.14], [0.07, -0.01, -1.04]]}, {"site": "O5", "mean": -1.45, "tensor": [[-1.53, -0.8, -0.03], [-0.43, -2.21, -0.01], [0.02, -0.04, -0.63]]}]}, "ground_state": {"method": "r²SCAN", "program": "dft", "energy_above_hull_meV_per_atom": 56, "magnetic_order": "none"}, "notes_on_the_results": {"notes": ["The structure's stability wasn't tested in HSE06. In r²SCAN a vibration at Γ is imaginary, at 190i cm⁻¹."]}, "run_times": {"this_property": ["HSE06 single point (20 atoms, 12 k-points): 11 s on 16 vCPUs (AMD EPYC).", "HSE06 DFPT permittivity and Born charges with their ground state (20 atoms, 12 k-points, further k-points of its own for the field's response): 46 s on 16 vCPUs (AMD EPYC).", "Together these used 15 vCPU-minutes."]}}